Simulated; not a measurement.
{"material": "amorphous SiO₂/largely crystalline HfO₂ with an oxide layer of 75% Ta and 25% Gd", "family": "dipole layers between amorphous silica and largely crystalline hafnia", "design": {"dopant": "Gd", "codopant": "Ta", "share": 75}, "added_cations_1e14_per_cm2": {"Gd": 1.81, "Ta": 5.44}, "method": "Learned potentials made this structure. NEP89 quenched the two films, and PET-MAD relaxed them, and then, with every mass set to 25 u, melted the middle of the stack at 5000 K, held it at 3200 K for 4.5 ps, cooled it to 1400 K in 9 ps and then to 100 K, and relaxed it. r²SCAN in VASP at 420 eV (PAW, Γ point, dipole correction) then relaxed it for up to 12 steps, towards 0.12 eV/Å. Atoms tagged 0 stayed where the potentials put them, and those tagged 2 moved as one body. A threshold shift is the vacuum step of a blank, which is the same stack with a layer of HfO₂, less this stack's. The learned potential is poor for open 4f shells, so it melted Y in place of Gd, and only the DFT relaxation tells the two apart. There Gd is trivalent, with its 4f electrons held in the core, so their levels are left out of the gap. Our DFT code has no PAW file of Eu, Gd or Yb with 4f in the core, so VASP calculated these cells. The undoped ones are our DFT code's.", "check_against_measurements": "This method missed its check: for six elements, differences between mean shifts were 0.32 V off, where 0.25 was allowed and predicting no change gives 0.44. That supports a large change's direction, and not its size. The other quantities are unchecked. Measured with Gd alone, in other stacks: about −0.35 V from a cap of unknown dose, though +0.11 V without the gate's silicon overlayer (Caraveo-Frescas et al., Applied Physics Letters, 2012).", "limits": "There is no silicon channel, gate metal or fixed charge, and the layer was put at the interface by hand. The potentials have no explicit long-range electrostatics. PET-MAD's energies favour large dipoles more than r²SCAN's do, so it probably exaggerates differences between layers. The slab's free faces can set its gap. The melt's height is fixed by an assumed volume for each oxide, which the added thickness mostly repeats.", "note": "This is one small glass. Its step scatters from glass to glass by 0.6 to 1.2 V, depending on the layer, so only the mean of many is a prediction. A state's shares are of its weight inside VASP's PAW spheres, and another division would give other shares.", "zero_of_the_shifts": "The blank only adds HfO₂ to HfO₂, which should shift nothing, yet its vacuum step lies 0.26 ± 0.05 V from that of the stack with no layer, for an unknown cause. So the zero of these shifts is unsure by about that much, and those from the blank were mostly more negative than the measured ones. This layer's mean shift is negative from the blank and positive from the stack with no layer, so the calculation doesn't show which way it moves a threshold.", "threshold_shift_of_all_cells_V": {"mean": -0.2, "standard_error": 0.069, "cells": 125, "mean_from_the_stack_with_no_layer": 0.067}, "r2SCAN": {"vacuum_step_hafnia_less_silica_eV": -0.881, "slab_gap_eV": 3.462, "highest_filled_state_shares": {"O": 0.95, "Si": 0.0, "Hf": 0.05, "Ta": 0.0, "Gd": 0.0}, "lowest_empty_state_shares": {"O": 0.18, "Si": 0.0, "Hf": 0.19, "Ta": 0.61, "Gd": 0.02}, "threshold_shift_V": -1.043, "largest_force_left_eV_per_angstrom": 0.106, "dopants": {"Gd": {"effective_coordination_number": 4.87, "oxygen_bond_angstrom": 2.271, "share_of_its_oxygens_on_Si": 0.36, "share_of_its_oxygens_on_Hf": 0.36}, "Ta": {"effective_coordination_number": 4.49, "oxygen_bond_angstrom": 1.906, "share_of_its_oxygens_on_Si": 0.19, "share_of_its_oxygens_on_Hf": 0.65}}, "Si_O_Si_bridges": 44, "oxygens_on_one_Si": 8, "O_O_bonds": 0}, "structure_from_the_learned_potentials": {"cell_angstrom": [10.5, 10.5, 30.0], "elements": "O O O O O Si O Si O O O O Si O Si O Si O Si O O O O Si O Si Si Si O Si O O O Si O Si Si O Si Si O O Si O O Si O Si O O O O O O O Si Si O O O O Si O O O O O O Si O O Si O O O O Hf O Hf Hf Hf Hf O O O O O O O Hf O O O O O O Hf O Hf Hf O O O O O O Hf O O O O Hf O Hf O O O Hf O Hf O O O O Hf O O O O O Hf Hf Hf O O Hf Hf O O Hf O Hf Hf Hf O O O O Ta O Gd O O Ta O Ta O O O O O O Ta O Ta Ta O O Gd O", "tags": "11101000101010011001111111101001000111111101001000110011101000000100001011211122222121222121112122121111212211212121222222112212221211111211211211111111111111111111111111", "positions_angstrom": [[4.979, 1.076, 10.684], [2.208, 7.805, 10.018], [4.721, 2.004, 13.182], [7.817, 4.798, 8.107], [0.892, 4.35, 11.919], [1.522, 1.25, 6.356], [5.402, 3.393, 7.85], [4.64, 0.647, 6.487], [7.528, 8.244, 11.506], [2.52, 8.545, 5.536], [4.13, 4.672, 9.901], [1.077, 5.396, 6.837], [4.848, 10.467, 9.496], [9.558, 6.74, 8.068], [8.636, 4.002, 6.951], [9.64, 1.051, 9.65], [1.821, 7.311, 11.512], [3.071, 0.876, 6.242], [10.462, 2.067, 8.71], [5.238, 6.932, 10.826], [1.932, 8.362, 12.745], [7.432, 6.867, 9.447], [2.514, 4.1, 17.286], [10.12, 5.325, 11.64], [0.748, 10.147, 11.342], [1.752, 9.972, 12.665], [6.504, 7.828, 10.343], [1.106, 8.886, 6.254], [8.964, 4.994, 12.698], [4.436, 5.568, 5.855], [0.708, 10.421, 5.793], [0.824, 3.009, 9.718], [4.964, 9.688, 5.854], [10.241, 6.297, 6.649], [1.336, 2.779, 5.751], [7.951, 9.402, 12.546], [4.31, 5.671, 11.185], [0.072, 1.994, 12.005], [3.946, 1.35, 11.9], [9.988, 0.656, 11.204], [2.879, 6.128, 11.759], [9.423, 5.094, 10.202], [2.011, 4.146, 6.383], [6.483, 9.923, 13.102], [1.316, 8.785, 7.88], [4.153, 4.334, 8.335], [2.724, 2.381, 11.482], [5.995, 3.208, 6.326], [0.04, 7.7, 5.871], [4.352, 5.691, 7.476], [0.279, 6.797, 11.646], [8.957, 8.834, 13.624], [7.597, 3.036, 6.22], [9.241, 5.176, 5.982], [3.262, 10.07, 9.53], [1.222, 2.931, 11.253], [8.451, 4.714, 14.213], [9.753, 3.099, 7.692], [4.87, 4.77, 12.413], [5.626, 4.54, 5.461], [3.855, 8.33, 7.775], [4.02, 8.399, 6.145], [4.667, 7.1, 5.409], [5.421, 1.825, 5.722], [1.115, 1.322, 7.901], [5.867, 9.208, 9.701], [2.792, 3.655, 7.736], [5.012, 0.698, 8.072], [2.661, 8.774, 8.797], [3.067, 4.83, 5.341], [2.499, 3.523, 14.071], [8.626, 5.834, 9.037], [3.905, 2.062, 16.77], [5.548, 5.31, 21.035], [2.234, 1.968, 24.658], [1.093, 1.82, 16.682], [3.956, 9.733, 20.514], [9.592, 5.929, 20.986], [7.484, 8.366, 24.231], [2.232, 5.779, 23.135], [0.483, 8.367, 24.233], [0.484, 3.115, 24.233], [7.484, 6.892, 22.843], [9.231, 0.224, 20.937], [0.483, 9.617, 22.648], [2.501, 7.232, 17.452], [0.484, 1.644, 22.843], [5.735, 7.22, 24.657], [0.484, 4.367, 22.65], [5.909, 6.608, 19.555], [9.231, 9.66, 24.604], [4.253, 2.775, 19.144], [8.825, 7.497, 17.318], [4.859, 8.04, 20.3], [9.232, 1.968, 24.656], [9.464, 3.646, 14.969], [3.984, 8.365, 24.234], [7.482, 1.643, 22.842], [4.921, 0.391, 16.922], [5.733, 5.779, 23.135], [5.971, 7.291, 17.625], [5.648, 0.28, 20.992], [4.454, 5.334, 18.78], [4.207, 9.718, 15.526], [2.233, 7.219, 24.659], [0.683, 6.015, 15.65], [5.732, 0.53, 23.132], [9.233, 7.218, 24.658], [0.837, 0.474, 18.808], [8.965, 2.519, 17.476], [3.981, 4.365, 22.652], [0.586, 9.926, 20.596], [7.483, 9.616, 22.647], [4.722, 3.883, 17.381], [3.981, 9.615, 22.65], [3.314, 10.456, 18.308], [2.231, 9.66, 24.607], [2.233, 0.53, 23.133], [0.484, 6.893, 22.844], [9.233, 0.531, 23.132], [5.733, 1.97, 24.657], [5.733, 4.411, 24.609], [7.572, 8.106, 19.624], [8.462, 10.222, 18.187], [7.483, 3.115, 24.233], [3.984, 1.643, 22.844], [7.159, 1.971, 19.669], [3.983, 6.892, 22.847], [7.481, 4.366, 22.65], [2.23, 4.41, 24.61], [9.222, 6.894, 19.299], [9.234, 5.78, 23.134], [7.408, 10.496, 20.07], [2.293, 5.495, 20.967], [0.273, 5.536, 18.627], [1.781, 8.979, 18.066], [3.854, 4.28, 20.495], [9.233, 4.409, 24.606], [1.886, 3.171, 19.858], [2.36, 1.975, 18.286], [5.734, 9.661, 24.606], [0.531, 4.484, 20.575], [10.007, 0.552, 17.148], [3.983, 3.115, 24.234], [8.596, 0.192, 11.804], [8.272, 6.091, 14.948], [4.751, 4.48, 15.478], [7.152, 3.648, 14.353], [8.041, 3.392, 18.928], [7.696, 5.324, 19.093], [0.699, 2.261, 14.54], [1.206, 0.268, 13.918], [6.428, 1.234, 15.845], [1.528, 5.673, 17.202], [6.019, 9.998, 18.373], [5.573, 8.945, 14.438], [6.729, 3.495, 17.254], [9.546, 3.277, 19.986], [3.29, 10.454, 12.352], [7.019, 8.943, 15.706], [9.13, 1.11, 15.385], [0.392, 9.318, 16.606], [4.281, 3.732, 13.858], [5.123, 7.362, 13.904], [7.274, 8.588, 17.545], [7.81, 2.482, 15.78], [2.286, 0.462, 21.066], [2.238, 8.706, 20.008], [9.671, 7.669, 15.209], [10.491, 8.447, 19.276]]}, "structure_after_r2SCAN": {"cell_angstrom": [10.5, 10.5, 30.0], "elements": "O O O O O Si O Si O O O O Si O Si O Si O Si O O O O Si O Si Si Si O Si O O O Si O Si Si O Si Si O O Si O O Si O Si O O O O O O O Si Si O O O O Si O O O O O O Si O O Si O O O O Hf O Hf Hf Hf Hf O O O O O O O Hf O O O O O O Hf O Hf Hf O O O O O O Hf O O O O Hf O Hf O O O Hf O Hf O O O O Hf O O O O O Hf Hf Hf O O Hf Hf O O Hf O Hf Hf Hf O O O O Ta O Gd O O Ta O Ta O O O O O O Ta O Ta Ta O O Gd O", "tags": "11101000101010011001111111101001000111111101001000110011101000000100001011211122222121222121112122121111212211212121222222112212221211111211211211111111111111111111111111", "positions_angstrom": [[4.96, 1.077, 10.703], [2.212, 7.814, 10.025], [4.739, 2.012, 13.198], [7.817, 4.798, 8.107], [0.861, 4.343, 11.945], [1.522, 1.25, 6.356], [5.402, 3.393, 7.85], [4.64, 0.647, 6.487], [7.479, 8.25, 11.548], [2.52, 8.545, 5.536], [4.14, 4.658, 9.908], [1.077, 5.396, 6.837], [4.836, 10.476, 9.506], [9.558, 6.74, 8.068], [8.636, 4.002, 6.951], [9.645, 1.046, 9.658], [1.822, 7.305, 11.514], [3.071, 0.876, 6.242], [10.462, 2.067, 8.71], [5.243, 6.907, 10.83], [1.945, 8.352, 12.747], [7.446, 6.893, 9.451], [2.565, 4.149, 17.461], [10.09, 5.324, 11.678], [0.738, 10.135, 11.372], [1.737, 9.963, 12.697], [6.494, 7.829, 10.356], [1.106, 8.886, 6.254], [8.971, 4.993, 12.782], [4.436, 5.568, 5.855], [0.708, 10.421, 5.793], [0.814, 3.011, 9.73], [4.964, 9.688, 5.854], [10.241, 6.297, 6.649], [1.336, 2.779, 5.751], [7.996, 9.359, 12.598], [4.314, 5.651, 11.201], [0.065, 1.981, 12.017], [3.934, 1.372, 11.927], [9.985, 0.648, 11.214], [2.879, 6.118, 11.754], [9.366, 5.096, 10.246], [2.011, 4.146, 6.383], [6.604, 9.903, 13.303], [1.316, 8.785, 7.88], [4.153, 4.334, 8.335], [2.717, 2.406, 11.496], [5.995, 3.208, 6.326], [0.04, 7.7, 5.871], [4.352, 5.691, 7.476], [0.28, 6.782, 11.628], [9.05, 8.738, 13.604], [7.597, 3.036, 6.22], [9.241, 5.176, 5.982], [3.247, 10.084, 9.517], [1.204, 2.931, 11.273], [8.457, 4.689, 14.302], [9.753, 3.099, 7.692], [4.877, 4.781, 12.455], [5.626, 4.54, 5.461], [3.855, 8.33, 7.775], [4.02, 8.399, 6.145], [4.667, 7.1, 5.409], [5.421, 1.825, 5.722], [1.115, 1.322, 7.901], [5.841, 9.205, 9.72], [2.792, 3.655, 7.736], [5.012, 0.698, 8.072], [2.661, 8.774, 8.797], [3.067, 4.83, 5.341], [2.587, 3.52, 14.138], [8.626, 5.834, 9.037], [3.952, 2.081, 16.985], [5.545, 5.367, 21.254], [2.262, 1.96, 24.876], [1.134, 1.85, 16.877], [3.983, 9.746, 20.777], [9.612, 5.91, 21.221], [7.511, 8.358, 24.449], [2.26, 5.771, 23.354], [0.511, 8.359, 24.452], [0.511, 3.107, 24.451], [7.511, 6.884, 23.061], [9.255, 0.24, 21.176], [0.51, 9.609, 22.867], [2.476, 7.273, 17.68], [0.512, 1.636, 23.062], [5.762, 7.213, 24.875], [0.511, 4.359, 22.869], [5.932, 6.63, 19.758], [9.259, 9.652, 24.822], [4.264, 2.819, 19.332], [8.88, 7.46, 17.598], [4.892, 8.078, 20.478], [9.26, 1.96, 24.875], [9.475, 3.624, 15.06], [4.012, 8.357, 24.452], [7.51, 1.635, 23.061], [4.945, 0.403, 17.159], [5.76, 5.771, 23.353], [6.002, 7.365, 17.843], [5.68, 0.28, 21.209], [4.509, 5.344, 18.98], [4.418, 9.646, 15.776], [2.26, 7.211, 24.878], [0.649, 6.043, 15.871], [5.76, 0.522, 23.351], [9.261, 7.211, 24.877], [0.871, 0.512, 19.031], [8.982, 2.541, 17.659], [4.009, 4.357, 22.87], [0.609, 9.968, 20.823], [7.51, 9.608, 22.865], [4.731, 3.916, 17.546], [4.009, 9.607, 22.868], [3.34, 10.487, 18.504], [2.258, 9.652, 24.826], [2.26, 0.522, 23.352], [0.511, 6.886, 23.062], [9.261, 0.523, 23.35], [5.761, 1.962, 24.876], [5.76, 4.403, 24.828], [7.612, 8.125, 19.858], [8.526, 10.252, 18.442], [7.511, 3.107, 24.452], [4.011, 1.635, 23.062], [7.194, 1.982, 19.885], [4.01, 6.884, 23.065], [7.508, 4.358, 22.868], [2.258, 4.402, 24.828], [9.266, 6.907, 19.554], [9.261, 5.772, 23.352], [7.446, 10.516, 20.307], [2.315, 5.485, 21.202], [0.298, 5.561, 18.871], [1.799, 9.019, 18.303], [3.881, 4.314, 20.702], [9.26, 4.401, 24.825], [1.899, 3.213, 20.019], [2.399, 2.007, 18.483], [5.761, 9.653, 24.825], [0.554, 4.486, 20.801], [10.045, 0.603, 17.385], [4.011, 3.107, 24.453], [8.606, 0.154, 11.826], [8.284, 6.061, 15.056], [4.783, 4.43, 15.626], [7.158, 3.618, 14.464], [8.056, 3.414, 19.129], [7.7, 5.35, 19.329], [0.762, 2.24, 14.696], [1.187, 0.235, 13.972], [6.477, 1.195, 16.063], [1.522, 5.7, 17.411], [6.09, 10.047, 18.563], [5.803, 8.897, 14.687], [6.75, 3.509, 17.425], [9.579, 3.295, 20.163], [3.252, 10.49, 12.375], [7.337, 8.834, 15.881], [9.18, 1.111, 15.609], [0.402, 9.371, 16.858], [4.375, 3.741, 13.945], [5.331, 7.331, 14.106], [7.356, 8.618, 17.787], [7.831, 2.484, 15.956], [2.313, 0.479, 21.298], [2.267, 8.765, 20.216], [9.604, 7.712, 15.404], [10.517, 8.466, 19.548]]}, "run_times": ["melt and quench of 2 cells with the learned potential PET-MAD, 64 runs (170 atoms): 2,797 to 6,468 s each on 4 vCPUs (AMD EPYC, Intel Xeon).", "r²SCAN relaxation in VASP, 127 runs (170 atoms): 1,144 to 11,300 s each on 16 vCPUs (AMD EPYC, Intel Xeon).", "HSE06 single point in VASP, 4 runs (170 atoms): 1,618 to 2,633 s each on 16 vCPUs (AMD EPYC)."]}